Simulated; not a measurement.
{"formula": "Bi6RuO12", "space_group": "P-1", "property": "phonon spectrum", "method": {"name": "harmonic phonons by finite displacements in r²SCAN", "program": "The DFT code for the forces and phonopy 4.13 for the interpolation, with our own scripts for the force constants and sums", "known_error": "In our tests on crystals that r²SCAN makes magnetic metals, the highest optical frequency at Γ, without any longitudinal shift, was typically 4% from the measured one and at worst 19% (12 crystals), but it gave a stable ferromagnet (hcp Co) a large imaginary mode in two programs."}, "notes": ["The force constants are from frozen waves at 8 distinct wavevectors, on a superlattice that is at least 13 Å across.", "The k-mesh stands for a supercell 37 Å across, and not the 48 or more that we aim at in a metal, to keep within our limits on one calculation's memory and time.", "The electrons are smeared by 0.15 eV, which weakens any anomaly that comes from the Fermi surface.", "The sums over the modes are given whether or not the crystal survives to each temperature, and leave out anharmonicity, thermal expansion, the electrons' part and the spins' part.", "The k-points can move a metal's low modes far: in our tests a denser mesh raised one by half in one metal, and made a large imaginary one real in another.", "The spectrum is that of this magnetic state, and weak moments that the real metal lacks could hide an instability.", "An instability that the Fermi surface causes between the calculated wavevectors could be missed, as could a weak one to a uniform strain.", "The Debye temperature is that of a Debye spectrum with the same mean frequency, and can lie far from the usual one, which rests on the sound waves.", "The dispersion's lines are in the reciprocal axes of the conventional cell, and run from Γ up to the wave that doubles the primitive cell. A point with * is interpolated, which is least sure for the lowest branches, and can make a real mode imaginary.", "Wavevectors q are in the reciprocal axes of the conventional cell.", "The vibrations are calculated without spin–orbit coupling, which can shift them with such heavy atoms.", "The remaining notes are on the crystal's structure and ground state.", "Without a U, r²SCAN can turn an insulating oxide or halide with moments into a metal.", "The magnetic orders were compared without spin–orbit coupling, which is strong on Ru, and can change which is lowest.", "r²SCAN can give a metal moments that are too large, or that the real one lacks, and can choose the wrong order."], "caution": "Some of these results are doubtful; see the notes after them.", "values": {"has_imaginary_modes": false, "highest_frequency_cm-1": 665, "optical_frequencies_at_gamma_cm-1": [68, 69, 69, 72, 74, 79, 85, 97, 99, 109, 116, 121, 132, 135, 135, 137, 143, 149, 162, 170, 198, 206, 220, 220, 227, 229, 231, 248, 251, 257, 267, 289, 295, 301, 310, 335, 347, 354, 357, 367, 371, 388, 463, 464, 469, 479, 482, 492, 506, 532, 545, 561, 577, 665], "frequencies_at_zone_boundary_cm-1": {"q = (1/2, 0, 1/2)": [35, 52, 57, 60, 63, 65, 69, 69, 77, 84, 87, 100, 101, 109, 110, 127, 128, 131, 133, 138, 153, 157, 183, 199, 207, 214, 216, 232, 232, 239, 240, 244, 270, 278, 286, 288, 312, 321, 327, 332, 359, 367, 376, 387, 396, 438, 449, 465, 483, 487, 498, 514, 520, 551, 559, 587, 622], "q = (1/2, 1/2, 0)": [37, 50, 55, 59, 61, 64, 68, 73, 74, 79, 86, 94, 102, 110, 121, 123, 130, 134, 137, 140, 150, 152, 174, 180, 191, 218, 219, 229, 234, 247, 252, 261, 267, 274, 280, 281, 311, 324, 324, 337, 346, 352, 377, 381, 393, 438, 441, 449, 466, 474, 504, 513, 517, 541, 552, 595, 621], "q = (0, 1/2, 0)": [40, 41, 48, 52, 58, 61, 72, 74, 76, 81, 84, 96, 108, 111, 112, 116, 136, 138, 139, 143, 146, 160, 168, 190, 192, 208, 222, 225, 230, 246, 246, 257, 258, 278, 285, 303, 305, 323, 336, 338, 352, 357, 361, 369, 392, 441, 450, 470, 480, 480, 496, 499, 533, 545, 562, 597, 624], "q = (0, 1/2, 1/2)": [40, 53, 53, 62, 64, 67, 67, 74, 75, 85, 88, 98, 104, 112, 117, 123, 126, 133, 137, 143, 155, 158, 176, 188, 192, 219, 220, 224, 236, 245, 252, 255, 265, 272, 277, 291, 308, 316, 329, 347, 356, 361, 365, 379, 386, 432, 443, 469, 476, 494, 501, 502, 524, 540, 571, 597, 623], "q = (1/2, 0, 0)": [40, 45, 48, 49, 56, 63, 69, 71, 75, 81, 88, 97, 106, 110, 119, 119, 127, 137, 138, 143, 145, 161, 180, 189, 198, 201, 220, 224, 227, 233, 254, 260, 261, 278, 287, 299, 302, 321, 336, 340, 355, 363, 367, 378, 400, 445, 460, 466, 475, 480, 488, 515, 520, 553, 576, 593, 607], "q = (0, 0, 1/2)": [41, 42, 50, 50, 59, 63, 68, 76, 78, 84, 86, 103, 106, 112, 114, 122, 132, 133, 138, 146, 148, 163, 167, 199, 204, 205, 212, 220, 228, 249, 256, 257, 260, 272, 284, 290, 306, 324, 335, 354, 356, 358, 369, 379, 396, 448, 461, 477, 481, 488, 493, 519, 540, 549, 556, 601, 621], "q = (1/2, 1/2, 1/2)": [48, 54, 56, 63, 65, 70, 71, 74, 81, 83, 84, 88, 102, 108, 111, 123, 139, 142, 147, 147, 155, 174, 180, 181, 189, 198, 200, 216, 227, 235, 250, 254, 273, 289, 290, 295, 305, 318, 341, 342, 353, 366, 373, 384, 387, 431, 442, 459, 474, 482, 494, 506, 508, 538, 577, 591, 603]}, "dispersion_cm-1": {"(ζ, 0, 0)": {"ζ = 0": [0, 0, 0, 68, 69, 69, 73, 74, 79, 85, 97, 99, 109, 116, 121, 132, 135, 135, 137, 143, 149, 162, 170, 198, 206, 220, 220, 227, 229, 231, 248, 251, 257, 267, 289, 295, 301, 310, 335, 347, 354, 357, 367, 371, 388, 463, 464, 469, 479, 482, 492, 506, 532, 545, 561, 577, 665], "ζ = 1/4*": [20, 29, 46, 54, 61, 64, 67, 76, 78, 81, 92, 99, 107, 115, 120, 124, 129, 137, 141, 142, 144, 162, 175, 192, 202, 211, 220, 225, 230, 236, 247, 252, 257, 282, 288, 293, 305, 316, 335, 340, 353, 362, 366, 375, 392, 457, 462, 469, 474, 481, 495, 504, 527, 548, 572, 577, 642], "ζ = 1/2": [40, 45, 48, 49, 56, 63, 69, 71, 75, 81, 88, 97, 106, 110, 119, 119, 127, 137, 138, 143, 145, 161, 180, 189, 198, 201, 220, 224, 227, 233, 254, 260, 261, 278, 287, 299, 302, 321, 336, 340, 355, 363, 367, 378, 400, 445, 460, 466, 475, 480, 488, 515, 520, 553, 576, 593, 607]}, "(0, ζ, 0)": {"ζ = 0": [0, 0, 0, 68, 69, 69, 73, 74, 79, 85, 97, 99, 109, 116, 121, 132, 135, 135, 137, 143, 149, 162, 170, 198, 206, 220, 220, 227, 229, 231, 248, 251, 257, 267, 289, 295, 301, 310, 335, 347, 354, 357, 367, 371, 388, 463, 464, 469, 479, 482, 492, 506, 532, 545, 561, 577, 665], "ζ = 1/4*": [19, 27, 42, 59, 63, 65, 67, 76, 78, 82, 91, 98, 105, 113, 121, 125, 133, 137, 139, 143, 149, 161, 168, 190, 199, 215, 220, 226, 232, 242, 248, 253, 258, 277, 282, 299, 304, 315, 336, 342, 354, 355, 367, 369, 388, 452, 460, 470, 473, 484, 494, 501, 535, 539, 565, 585, 647], "ζ = 1/2": [40, 41, 48, 52, 58, 61, 72, 74, 76, 81, 84, 96, 108, 111, 112, 116, 136, 138, 139, 143, 146, 160, 168, 190, 192, 208, 222, 225, 230, 246, 246, 257, 258, 278, 285, 303, 305, 323, 336, 338, 352, 357, 361, 369, 392, 441, 450, 470, 480, 480, 496, 499, 533, 545, 562, 597, 624]}, "(0, 0, ζ)": {"ζ = 0": [0, 0, 0, 68, 69, 69, 73, 74, 79, 85, 97, 99, 109, 116, 121, 132, 135, 135, 137, 143, 149, 162, 170, 198, 206, 220, 220, 227, 229, 231, 248, 251, 257, 267, 289, 295, 301, 310, 335, 347, 354, 357, 367, 371, 388, 463, 464, 469, 479, 482, 492, 506, 532, 545, 561, 577, 665], "ζ = 1/4*": [17, 30, 48, 56, 64, 66, 66, 76, 78, 85, 93, 99, 108, 114, 122, 125, 130, 135, 138, 146, 149, 163, 168, 199, 204, 209, 219, 224, 228, 238, 252, 260, 263, 274, 277, 289, 306, 315, 339, 347, 353, 359, 368, 377, 389, 452, 463, 476, 478, 486, 490, 514, 537, 543, 563, 585, 647], "ζ = 1/2": [41, 42, 50, 50, 59, 63, 68, 76, 78, 84, 86, 103, 106, 112, 114, 122, 132, 133, 138, 146, 148, 163, 167, 199, 204, 205, 212, 220, 228, 249, 256, 257, 260, 272, 284, 290, 306, 324, 335, 354, 356, 358, 369, 379, 396, 448, 461, 477, 481, 488, 493, 519, 540, 549, 556, 601, 621]}}, "density_of_states": {"bin_width_cm-1": 40, "percent_of_modes": [2, 13, 11, 11, 6, 8, 8, 6, 6, 6, 1, 6, 6, 4, 3, 2, 0]}, "mean_frequency_cm-1": 259, "mean_frequency_by_element_cm-1": {"Bi": 103, "Ru": 254, "O": 337}, "debye_temperature_of_the_mean_frequency_K": 496, "widest_gap_cm-1": 31, "branch_groups": [{"branches": 45, "range_cm-1": [0, 400], "kinetic_energy_percent": {"O": 54, "Bi": 40}}, {"branches": 12, "range_cm-1": [431, 665], "kinetic_energy_percent": {"O": 97}}], "zero_point_energy_meV_per_atom": 48.1, "vibrational_free_energy_meV_per_atom": {"50 K": 48, "100 K": 44, "200 K": 29, "298 K": 5, "600 K": -110, "1000 K": -318}, "vibrational_entropy_J_per_K_mol_atoms": {"50 K": 3.5, "100 K": 9.4, "200 K": 19.8, "298 K": 27.7, "600 K": 43.7, "1000 K": 56.1}, "isochoric_heat_capacity_J_per_K_mol_atoms": {"50 K": 5.8, "100 K": 11.6, "200 K": 18.3, "298 K": 21.3, "600 K": 23.9, "1000 K": 24.5}, "isochoric_specific_heat_at_298_K_J_per_g_K": 0.261, "mean_on_site_force_constant_N_per_m": {"Bi": 183, "Ru": 501, "O": 127}, "rms_displacement_along_one_axis_at_298_K_Å": {"Bi": 0.09, "Ru": 0.084, "O": 0.115}, "rms_displacement_along_one_axis_at_0_K_Å": {"Bi": 0.032, "Ru": 0.033, "O": 0.064}, "rms_displacement_by_axis_at_298_K_Å": {"Bi": {"a": 0.09, "b": 0.088, "c": 0.09}, "Ru": {"a": 0.089, "b": 0.085, "c": 0.085}, "O": {"a": 0.117, "b": 0.116, "c": 0.115}}}, "structure": {"cell": {"a": 6.677, "b": 6.685, "c": 6.745, "alpha": 98.67, "beta": 101.7, "gamma": 100.15}, "sites": [["Bi", "2i", 0.1476, 0.5865, 0.2908], ["Bi", "2i", 0.2913, 0.1429, 0.5837], ["Bi", "2i", 0.4176, 0.7075, 0.8531], ["Ru", "1a", 0, 0, 0], ["O", "2i", 0.0144, 0.7153, 0.9351], ["O", "2i", 0.0716, 0.9769, 0.2895], ["O", "2i", 0.1747, 0.4158, 0.5426], ["O", "2i", 0.2948, 0.0684, 0.9898], ["O", "2i", 0.4256, 0.5514, 0.1772], ["O", "2i", 0.4412, 0.8003, 0.5583]], "relaxed_in": "r²SCAN", "starting_structure": "a calculated one from the Alexandria database"}, "ground_state": {"method": "r²SCAN", "program": "dft", "energy_above_hull_meV_per_atom": 25, "magnetic_order": "antiferromagnetic"}, "notes_on_the_results": {"notes": ["The zone's boundary is listed only where a wave doubles the cell. The softest mode there has 72% of its kinetic energy on Bi and 21% on O. O moves furthest.", "It's calculated as a metal, without LO–TO splitting, so if the real crystal has a gap, the top of each band of modes may be too low.", "The forces are those of its calculated antiferromagnetic order at 0 K.", "The remaining notes are on the crystal's structure and ground state.", "The crystal's relaxation began in space group R-3 with 19 atoms in the primitive cell, and didn't keep that symmetry.", "Against the structure on which the magnetic orders were first compared, the lowest one's relaxation strains the crystal by up to 2.0% and shifts atoms by up to 0.12 Å."]}, "run_times": {"this_property": ["r²SCAN single point, 271 runs (spin-polarised): from 74 s (38 atoms, 96 k-points) to 5.6 min (76 atoms, 48 k-points) on 16 vCPUs (AMD EPYC), summing to 15 h.", "phonopy, phonon spectrum and thermal properties from given force constants (19 atoms): 3 s on 4 vCPUs (AMD EPYC).", "phonopy, phonon density of states from given force constants (19 atoms): 3 s on 4 vCPUs (AMD EPYC).", "phonopy, phonon dispersion from given force constants (19 atoms): 2 s on 4 vCPUs (AMD EPYC).", "Together these used 244 vCPU-hours."]}}